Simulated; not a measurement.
{"formula": "MgCdSe2", "space_group": "Pmc2_1", "property": "Seebeck coefficient against doping and temperature", "of": {"carriers": "electrons"}, "method": {"name": "Boltzmann equation at a constant relaxation time, on HSE06's bands with spin–orbit coupling, as our own script fitted them to its levels and r²SCAN's", "program": "The DFT code and BoltzTraP2 26.3.1", "known_error": "In our only tests with gaps over 1 eV in r²SCAN, on three oxides and TiCoSb, whose gaps reach 2.2 eV, it fell short of all 14 measured coefficients, typically by a third."}, "notes": ["BoltzTraP2 interpolated the bands from 118 k-points that symmetry leaves distinct, and misses further points near the edges by about 1 meV.", "Each mass is that of one parabolic band with as many electrons and the same conductivity or Seebeck coefficient.", "The values without an axis are for grains of all orientations side by side.", "While one sign of carrier conducts, the coefficient depends on how the relaxation time changes with energy, and not on its length. The second set of values has scattering in proportion to the density of states, which in doped crystals missed measurements by more, nearly always falling short, and sometimes had the wrong sign.", "The highest power factor is sought among the dopings of 10¹⁷ to 10²¹ per cm³ that give the coefficient the carriers' own sign, and leave the Fermi level within 0.5 eV of the gap.", "Doping only moves the Fermi level in the static crystal's bands, which is crude at 10²¹ per cm³. Phonon drag and polarons are left out, and whether the crystal can be so doped or so heated isn't calculated.", "The remaining notes are on the crystal's structure and ground state.", "The gap in r²SCAN+rVV10 is typically 20 to 30% too narrow, by our tests."], "caution": "Some of these results are doubtful; see the notes after them.", "structure": {"cell": {"a": 4.265, "b": 7.364, "c": 6.928}, "sites": [["Mg", "2a", 0, 0.1665, 0], ["Cd", "2b", 0.5, 0.3317, 0.4983], ["Se", "2a", 0, 0.1594, 0.6297], ["Se", "2b", 0.5, 0.3269, 0.1157]], "relaxed_in": "r²SCAN+rVV10", "starting_structure": "a calculated one from the Alexandria database"}, "values": {"net_doping_per_cm3": [1e+18, 1e+19, 1e+20, 1e+21], "seebeck_coefficient_microvolt_per_K": {"300 K": [-271, -105, -27, null], "600 K": [-360, -175, -54, null], "900 K": [-415, -224, -79, null]}, "seebeck_coefficient_with_scattering_by_density_of_states_microvolt_per_K": {"300 K": [-222, -70, -11, null], "600 K": [-308, -129, -23, null], "900 K": [-360, -172, -38, null]}, "seebeck_coefficient_by_axis_microvolt_per_K": {"a": {"300 K": [-271, -104, -27, null], "600 K": [-360, -175, -54, null], "900 K": [-415, -224, -79, null]}, "b": {"300 K": [-271, -104, -27, null], "600 K": [-360, -175, -54, null], "900 K": [-415, -224, -79, null]}, "c": {"300 K": [-271, -105, -27, null], "600 K": [-360, -175, -53, null], "900 K": [-415, -224, -79, null]}}, "conductivity_over_relaxation_time_1e18_per_ohm_m_s": {"300 K": [0.16, 1.5, 12, null], "600 K": [0.15, 1.4, 12, null], "900 K": [0.14, 1.4, 12, null]}, "conductivity_over_relaxation_time_by_axis_1e18_per_ohm_m_s": {"a": {"300 K": [0.16, 1.5, 12, null], "600 K": [0.15, 1.5, 12, null], "900 K": [0.14, 1.4, 12, null]}, "b": {"300 K": [0.15, 1.4, 12, null], "600 K": [0.14, 1.4, 11, null], "900 K": [0.13, 1.3, 11, null]}, "c": {"300 K": [0.16, 1.6, 13, null], "600 K": [0.15, 1.5, 12, null], "900 K": [0.15, 1.4, 12, null]}}, "fermi_level_above_the_conduction_band_bottom_eV": {"300 K": [-0.01, 0.09, 0.39, null], "600 K": [-0.08, 0.06, 0.38, null], "900 K": [-0.18, 0.02, 0.37, null]}, "conductivity_mass_in_electron_masses": {"300 K": [0.18, 0.19, 0.23, null], "600 K": [0.19, 0.2, 0.24, null], "900 K": [0.2, 0.2, 0.24, null]}, "seebeck_mass_in_electron_masses": {"300 K": [0.17, 0.18, 0.19, null], "600 K": [0.18, 0.18, 0.2, null], "900 K": [0.18, 0.18, 0.2, null]}, "highest_power_factor_over_relaxation_time_1e10_W_per_m_K2_s": {"300 K": 1.7, "600 K": 4.6, "900 K": 8.3}, "doping_at_that_power_factor_per_cm3": {"300 K": 7e+18, "600 K": 2e+19, "900 K": 3e+19}, "seebeck_coefficient_at_that_power_factor_microvolt_per_K": {"300 K": -130, "600 K": -136, "900 K": -136}, "gap_of_these_bands_eV": 2.46}, "ground_state": {"method": "r²SCAN+rVV10", "program": "dft", "energy_above_hull_meV_per_atom": 12, "magnetic_order": "none"}, "notes_on_the_results": {"notes": ["The bands are r²SCAN's, corrected by a fit to HSE06's own levels at 40 k-points. Near the edges the fit misses a point that is left out of it by about 1 meV, on average.", "The bands have a gap of 2.46 eV, against a gap of 2.07 eV in r²SCAN with spin–orbit coupling.", "Within 0.3 eV of their bottom, the conduction bands have minima at Γ (one valley).", "A null Seebeck coefficient at one doping is where the Fermi level would lie over 0.5 eV beyond the gap, which wasn't calculated."]}, "run_times": {"this_property": ["r²SCAN single point, 2 runs (8 atoms): 10 s (54 k-points) and 25 s (168 k-points) on 4 vCPUs (AMD EPYC).", "r²SCAN single point with band energies, 2 runs (8 atoms, 54 k-points): 15 s (bands at 4 k-points) and 29 s (bands at 68 k-points) on 4 vCPUs (AMD EPYC).", "r²SCAN+SOC single point with band energies, 4 runs (8 atoms, 54 k-points): from 16 s (bands at 9 k-points) to 40 s (bands at 62 k-points) on 16 vCPUs (Intel Xeon), summing to 1.8 min.", "r²SCAN+SOC single point with band energies, 2 runs (8 atoms, 54 k-points): 61 s (bands at 4 k-points) and 85 s (bands at 5 k-points) on 4 vCPUs (Intel Xeon).", "Gaussian-process model of a hybrid's correction to the bands, 3 runs: 1 to 2 s each on 4 vCPUs (AMD EPYC), summing to 5 s.", "HSE06+SOC single point with band energies, 2 runs (8 atoms, 16 k-points, light settings): 1.9 min (bands at 13 k-points) and 3.9 min (bands at 18 k-points) on 16 vCPUs (Intel Xeon).", "BoltzTraP2, band interpolation and Boltzmann transport (8 atoms, 16 bands, 118 irreducible k-points): 10 s on 4 vCPUs (AMD EPYC).", "BoltzTraP2, band interpolation and search for valleys (8 atoms, 16 bands, 118 irreducible k-points): 6 s on 4 vCPUs (AMD EPYC).", "Together these used 2.3 vCPU-hours."]}}